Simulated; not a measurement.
{"formula": "Sm4O4Se3", "space_group": "Amm2", "property": "orbital make-up of the electronic states", "method": {"name": "r²SCAN, with Löwdin's projections of the states", "program": "our DFT code", "known_error": "In our tests on 61 crystals, our DFT code and VASP agreed within 0.05 eV on a centre and 1 point on a share nine times in ten, but another choice of orbitals often changes a share by 10 to 60% of itself, and typically moves a centre by 0.1 eV, or by 0.3 for an early metal's d and 0.7 for a metal's p."}, "notes": ["Our DFT code projects the states on free atoms' orbitals, made orthogonal by Löwdin's method, and our own script averages over energy, so counts and shares are approximate.", "A shell's centre is the mean energy of the middle 80% of its filled states, over all its element's atoms, and its marks are the means around their 10% and 90% points. Its count includes its share of the bonds, so a formally empty shell has one too.", "What a shell has below the lowest energy that is counted, as in the 2s bands of N, O and F, is left out, so its count can be short.", "Energies are from the valence-band top, and states are counted down to −12 eV. A shell may have gaps between its marks, so its centre is a mean and needn't be a level. Weight in a distant band can pull a mark far out, and the centre too.", "The shares of the highest filled and the lowest empty state are means over any states that are degenerate with them. Those within 0.3 eV can differ, since a flatter band nearby can outweigh that state.", "The rest of the states lies in shells that aren't named, such as most elements' outer s, or in no orbital, as between the atoms. Most metals' empty p shells aren't projected on, so their neighbours' counts and shares take in part of that weight.", "The d shell of Sm is wide enough to take in part of the neighbours' states, so its weight in the filled states can be too high.", "These states are calculated without spin–orbit coupling, which would split Se 4p.", "The remaining notes are on the crystal's structure and ground state.", "Sm is calculated as trivalent, with its 4f electrons held in the core, so their moment and levels are left out. Its PAW file is pslibrary's, regenerated with an added f projector that was set by agreement with VASP.", "Sm's empty 4f level may really lie below the conduction band, and narrow the gap.", "The gap in r²SCAN is typically 20 to 30% too narrow, by our tests."], "structure": {"cell": {"a": 8.408, "b": 3.945, "c": 12.737}, "sites": [["Sm", "2a", 0, 0, 0], ["Sm", "2b", 0.5, 0, 0.0168], ["Sm", "4c", 0.2369, 0, 0.6807], ["O", "2a", 0, 0, 0.5871], ["O", "2b", 0.5, 0, 0.6145], ["O", "4c", 0.2442, 0, 0.0854], ["Se", "2a", 0, 0, 0.3108], ["Se", "4c", 0.3531, 0, 0.3539]], "relaxed_in": "r²SCAN", "starting_structure": "a measured one from the Crystallography Open Database"}, "values": {"filled_shells": {"Sm 5d": {"electrons_per_atom": 1.4, "centre_eV": -3.51, "lower_mark_eV": -4.6, "upper_mark_eV": -1.7}, "O 2p": {"electrons_per_atom": 4.9, "centre_eV": -3.29, "lower_mark_eV": -4.3, "upper_mark_eV": -2.1}, "Se 4p": {"electrons_per_atom": 4.5, "centre_eV": -2.34, "lower_mark_eV": -4.5, "upper_mark_eV": -0.7}}, "shares_within_0.3_eV_of_the_valence_band_top_percent": {"Se 4p": 85, "Sm 5d": 8, "O 2p": 3, "the rest": 5}, "shares_within_0.3_eV_of_the_conduction_band_bottom_percent": {"Se 4p": 75, "Sm 5d": 11, "O 2p": 1, "the rest": 13}, "shares_of_the_highest_filled_state_percent": {"Se 4p": 89, "Sm 5d": 7, "O 2p": 3, "the rest": 1}, "shares_of_the_lowest_empty_state_percent": {"Se 4p": 72, "Sm 5d": 10, "O 2p": 1, "the rest": 17}}, "ground_state": {"method": "r²SCAN", "program": "our DFT code", "energy_above_hull_meV_per_atom": 0, "magnetic_order_without_4f_moments": "none"}, "run_times": {"this_property": ["Our DFT code, r²SCAN single point with density of states (11 atoms, 147 k-points, 1,575-point k-mesh for the density of states): 51 s on 16 vCPUs (AMD EPYC)."]}}